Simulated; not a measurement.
{"formula": "S2ICl", "space_group": "P-1", "property": "band gap", "method": {"name": "HSE06, without phonons or spin–orbit coupling, but for the values that name the coupling", "program": "dft", "known_error": "In our tests on 150 semiconductors to which it gave 1 to 4 eV, HSE06 missed the measured gap by 0.3 eV on average, and was up to about 1 eV too narrow in ionic ones."}, "notes": ["HSE06's band edges were sought on its k-mesh, at points where the ground state's bands lie at or near their edges, and where its own levels pointed to a narrower gap. So a place that symmetry doesn't fix is usually taken from those bands, and is only rough.", "The change that spin–orbit coupling makes to the gap is from HSE06 made self-consistent with it.", "Coordinates of k are in the reciprocal axes of the conventional cell."], "caution": "The crystal's structure or ground state is in some doubt; see the notes after the results.", "values": {"band_gap_eV": 2.04, "gap_type": "indirect", "valence_top_at": "Γ", "conduction_bottom_at": "near k = (−0.17, 0.25, 0.32)", "least_direct_gap_eV": 2.19, "least_direct_gap_at": "near k = (−0.08, 0.25, 0.08)", "band_gap_with_spin_orbit_eV": 2.03, "least_direct_gap_with_spin_orbit_eV": 2.2}, "structure": {"cell": {"a": 3.959, "b": 7.093, "c": 9.569, "alpha": 106.34, "beta": 103.57, "gamma": 93.44}, "sites": [["S", "2i", 0.222, 0.3057, 0.4865], ["S", "2i", 0.1605, 0.4546, 0.3494], ["I", "1a", 0, 0, 0], ["I", "1e", 0.5, 0.5, 0], ["Cl", "2i", 0.1396, 0.1744, 0.8146]], "relaxed_in": "r²SCAN+rVV10", "starting_structure": "a calculated one from the Alexandria database"}, "ground_state": {"method": "r²SCAN+rVV10", "program": "dft", "energy_above_hull_meV_per_atom": 78, "band_gap_eV": 1.39, "band_gap_with_spin_orbit_eV": 1.33, "magnetic_order": "none"}, "notes_on_the_results": {"notes": ["The remaining notes are on the crystal's structure and ground state.", "Started from a learned potential's guess instead, DFT relaxes the crystal into another form, with space group P-1 and 30.55 Å³ per atom, which is 10 meV per atom lower, and which the energy above the hull doesn't count."]}, "run_times": {"this_property": ["HSE06 single point with band energies, 2 runs (8 atoms): 10 s (20 k-points, bands at 2 k-points) and 31 s (72 k-points, bands at 6 k-points) on 16 vCPUs (Intel Xeon).", "HSE06+SOC single point with band energies (8 atoms, 20 k-points, bands at 2 k-points): 26 s on 16 vCPUs (AMD EPYC).", "Together these used 18 vCPU-minutes."]}}